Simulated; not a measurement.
{"formula": "Lu2Se3", "space_group": "Fddd", "property": "orbital make-up of the electronic states", "method": {"name": "r²SCAN+rVV10, with Löwdin's projections of the states", "program": "our DFT code", "known_error": "In our tests on 61 crystals, our DFT code and VASP agreed within 0.05 eV on a centre and 1 point on a share nine times in ten, but another choice of orbitals often changes a share by 10 to 60% of itself, and typically moves a centre by 0.1 eV, or by 0.3 for an early metal's d and 0.7 for a metal's p."}, "notes": ["Our DFT code projects the states on free atoms' orbitals, made orthogonal by Löwdin's method, and our own script averages over energy, so counts and shares are approximate.", "A shell's centre is the mean energy of the middle 80% of its filled states, over all its element's atoms, and its marks are the means around their 10% and 90% points. Its count includes its share of the bonds, so a formally empty shell has one too.", "Energies are from the valence-band top, and states are counted down to −12 eV, or −17 for Lu 5d and Se 4p. A shell may have gaps between its marks, so its centre is a mean and needn't be a level. Weight in a distant band can pull a mark far out, and the centre too.", "The shares of the highest filled and the lowest empty state are means over any states that are degenerate with them. Those within 0.3 eV can differ, since a flatter band nearby can outweigh that state.", "The rest of the states lies in shells that aren't named, such as most elements' outer s, or in no orbital, as between the atoms. Most metals' empty p shells aren't projected on, so their neighbours' counts and shares take in part of that weight.", "The d shell of Lu is wide enough to take in part of the neighbours' states, so its weight in the filled states can be too high.", "r²SCAN puts Lu's filled 4f levels too high, so their centre is too shallow.", "These states are calculated without spin–orbit coupling, which would split Lu 4f and Se 4p.", "The remaining notes are on the crystal's structure and ground state.", "The gap in r²SCAN+rVV10 is typically 20 to 30% too narrow, by our tests."], "caution": "The crystal's structure or ground state is in some doubt; see the notes after the results.", "values": {"filled_shells": {"Lu 5d": {"electrons_per_atom": 1.9, "centre_eV": null, "lower_mark_eV": null, "upper_mark_eV": -1.3}, "Lu 4f": {"electrons_per_atom": 14.0, "centre_eV": -4.38, "lower_mark_eV": -4.5, "upper_mark_eV": -4.3}, "Se 4p": {"electrons_per_atom": 4.6, "centre_eV": -2.15, "lower_mark_eV": -3.8, "upper_mark_eV": -0.8}}, "shares_within_0.3_eV_of_the_valence_band_top_percent": {"Se 4p": 92, "Lu 5d": 4, "Lu 4f": 2, "the rest": 2}, "shares_within_0.3_eV_of_the_conduction_band_bottom_percent": {"Lu 5d": 88, "Se 4p": 7, "the rest": 5}, "shares_of_the_highest_filled_state_percent": {"Se 4p": 96, "Lu 4f": 2, "the rest": 1}, "shares_of_the_lowest_empty_state_percent": {"Lu 5d": 91, "Se 4p": 5, "the rest": 4}}, "structure": {"origin_choice": 2, "cell": {"a": 7.962, "b": 11.194, "c": 23.798}, "sites": [["Lu", "16g", 0.125, 0.125, 0.0413], ["Lu", "16g", 0.125, 0.125, 0.3771], ["Se", "16e", 0.3709, 0.125, 0.125], ["Se", "32h", 0.1198, 0.3734, 0.2068]], "relaxed_in": "r²SCAN+rVV10", "starting_structure": "a calculated one from the Materials Project"}, "ground_state": {"method": "r²SCAN+rVV10", "program": "our DFT code", "energy_above_hull_meV_per_atom": 0, "magnetic_order": "none"}, "notes_on_the_results": {"notes": ["Part of Lu 5d lies far down, among the s bands, which pull its lower mark down to −12.2 eV, and can pull its centre too, which comes out at −3.57 eV, so neither is given as a value.", "The remaining notes are on the crystal's structure and ground state.", "Learned potentials relaxed some other structures of this formula and put them higher, and DFT didn't calculate them, so one may still be lower."]}, "run_times": {"this_property": ["Our DFT code, r²SCAN+rVV10 single point with density of states (20 atoms, 4×4×4 k-mesh, 9×9×9 k-mesh for the density of states): 1.9 min on 16 vCPUs (AMD EPYC)."]}}